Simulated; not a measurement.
{"formula": "Ti5IrPt4", "space_group": "P4/mmm", "property": "electric field gradients and quadrupole couplings", "method": {"name": "r²SCAN", "program": "dft", "known_error": "These runs use the DFT code's usual PAW data, as the ground state did."}, "notes": ["The gradients are for atoms at rest. Vzz is the tensor's principal value of largest size. A coupling is the size of eQVzz/h, for the isotope's tabulated quadrupole moment Q (Stone, IAEA, INDC(NDS)-0833, 2021). A site's number counts its element's sites in the structure's order.", "Spin–orbit coupling is left out, which can move the gradients at and beside Ir and Pt. In our tests it moved some heavy elements' by next to nothing, and Bi's in Bi₂Se₃ by over half.", "The gradients are those of the magnetic state, whose order, uneven filling of the orbitals or slight distortion can give a site a gradient or an asymmetry that the structure's symmetry forbids. Where it makes a site's atoms differ, the largest is given. An NQR line leaves out the hyperfine field of that order, which would split it.", "The remaining notes are on the crystal's structure and ground state.", "r²SCAN can give a metal moments that are too large, or that the real one lacks, and can choose the wrong order."], "caution": "Some of these results are doubtful; see the notes after them.", "structure": {"cell": {"a": 2.835, "c": 19.022}, "sites": [["Ti", "1a", 0, 0, 0], ["Ti", "2g", 0, 0, 0.2026], ["Ti", "2g", 0, 0, 0.406], ["Ir", "1d", 0.5, 0.5, 0.5], ["Pt", "2h", 0.5, 0.5, 0.1017], ["Pt", "2h", 0.5, 0.5, 0.3039]], "relaxed_in": "r²SCAN", "starting_structure": "a calculated one from the Alexandria database"}, "values": {"sites": {"Ti1": {"Vzz_1e21_V_per_m2": 0.57, "asymmetry": 0.0, "isotope": "49Ti", "quadrupole_coupling_size_MHz": 3.42, "highest_NQR_line_MHz": 0.734}, "Ti2": {"Vzz_1e21_V_per_m2": 0.71, "asymmetry": 0.0, "isotope": "49Ti", "quadrupole_coupling_size_MHz": 4.23, "highest_NQR_line_MHz": 0.907}, "Ti3": {"Vzz_1e21_V_per_m2": 0.02}, "Ir": {"Vzz_1e21_V_per_m2": 11.9, "asymmetry": 0.0, "Vzz_axis": "along c", "isotope": "191Ir", "quadrupole_coupling_size_MHz": 234, "highest_NQR_line_MHz": 117}, "Pt1": {"Vzz_1e21_V_per_m2": -8.34, "asymmetry": 0.0}, "Pt2": {"Vzz_1e21_V_per_m2": null}}}, "ground_state": {"method": "r²SCAN", "program": "dft", "energy_above_hull_meV_per_atom": 23, "magnetic_order": "antiferromagnetic", "kind_of_order_is_decided_in_this_method": false}, "notes_on_the_results": {"notes": ["In 10²¹ V/m², Vzz comes out as −1.86 (asymmetry 0.00) at Pt2. That isn't given as a value, since it changes much with the k-points.", "At Ir, a coarser mesh of k-points changes the gradient by 7%.", "By Löwdin's projections in the DFT code, Ir's d orbitals hold 7.97 electrons, and dxy + dx²−y² − (dxz + dyz)/2 − dz² is −0.03, with z along the axis of Vzz. These counts move charge from anions to cations, so they compare only between sites with like neighbours, and to about 0.03 electron. A positive imbalance makes Vzz more positive, but uneven p orbitals, which aren't counted, often outweigh it.", "The gradient at Pt1 is what is left of large parts that cancel.", "The gradient at Ir is less sure than the known error says.", "At Ti1, Ti2, Ti3 and Pt1, a coarser mesh of k-points may change the gradient by up to a quarter, or by 0.04 × 10²¹ V/m² where it is small.", "We haven't compared a gradient at Pt1 with measurement, so the known error doesn't cover it.", "At Ti3 the asymmetry comes out as 0.00, and 49Ti's coupling and highest NQR line as 0.126 and 0.027 MHz. Only Vzz is given as a value, and it shows only that the gradient is near zero, since in a metal so small a one may be mostly the k-mesh's noise.", "The remaining notes are on the crystal's structure and ground state.", "The magnetic order is undecided, since the lowest states are too close to rank with confidence."]}, "run_times": {"this_property": ["r²SCAN single point with electric field gradients (20 atoms, 648 k-points, spin-polarised): 1.7 min on 16 vCPUs (Intel Xeon).", "r²SCAN single point with electric field gradients on a coarser k-mesh as a check (20 atoms, 288 k-points, spin-polarised): 5.0 min on 4 vCPUs (Intel Xeon).", "r²SCAN single point (20 atoms, 288 k-points, spin-polarised): 61 s on 16 vCPUs (AMD EPYC).", "Together these used 64 vCPU-minutes."]}}